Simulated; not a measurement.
{"formula": "LiRhO2", "space_group": "R-3m", "property": "elastic stiffness", "method": {"name": "r²SCAN, from the stresses under strains of about 1% with the atoms relaxed, at 0 K", "program": "dft", "known_error": "In our tests of r²SCAN on semiconductors and insulators without moments, the bulk modulus was typically 6% from the measured one (167 crystals), and the shear modulus 4%, mostly too high (57)."}, "notes": ["The constants are the independent ones, in Voigt's notation, with x along a and y in the plane of a and b.", "The first three moduli are a polycrystal's, as Hill's means of Reuss's and Voigt's bounds, and they give the sound speeds and the Debye temperature. The hydrostatic bulk modulus is a single crystal's, in the limit of zero pressure. The minimum conductivity is Cahill's estimate of what vibrations alone would carry in the same solid fully disordered, at high temperature, and isn't the crystal's.", "An elastically stable crystal can still have unstable vibrations.", "The remaining notes are on the crystal's structure and ground state.", "In our tests on compounds of Rh, Ir, Pd, Pt or Au with oxygen or a halogen, the gap in r²SCAN was typically 30 to 50% narrower than HSE06's, which may itself be too wide."], "values": {"bulk_modulus_GPa": 135, "shear_modulus_GPa": 57.3, "young_modulus_GPa": 151, "poisson_ratio": 0.31, "elastically_stable": true, "elastic_constants_GPa": {"C11": 274, "C12": 122, "C13": 75.2, "C33": 172, "C44": 40.5, "C14": -11.6}, "density_g_per_cm3": 6.27, "hydrostatic_bulk_modulus_GPa": 129, "bulk_modulus_bounds_GPa": [129, 141], "shear_modulus_bounds_GPa": [53.3, 61.4], "universal_anisotropy_index": 0.84, "bulk_over_shear_modulus": 2.35, "young_moduli_along_x_y_z_GPa": [203, 203, 144], "linear_compressibilities_along_x_y_z_per_TPa": [1.7, 1.7, 4.32], "longitudinal_sound_speed_km_per_s": 5.81, "transverse_sound_speed_km_per_s": 3.03, "mean_sound_speed_km_per_s": 3.39, "debye_temperature_K": 478, "minimum_lattice_thermal_conductivity_W_per_m_K": 1.5}, "structure": {"cell": {"a": 3.04, "c": 14.09}, "sites": [["Li", "3a", 0, 0, 0], ["Rh", "3b", 0, 0, 0.5], ["O", "6c", 0, 0, 0.2434]], "relaxed_in": "r²SCAN", "starting_structure": "a calculated one from the Materials Project"}, "ground_state": {"method": "r²SCAN", "program": "dft", "energy_above_hull_meV_per_atom": 0, "magnetic_order": "none"}, "run_times": {"this_property": ["r²SCAN relaxation in a fixed cell for the elastic constants, 5 runs (4 atoms, 500 k-points): from 4 s to 21 s (both of those: 3 steps) on 4 vCPUs, summing to 46 s."]}}